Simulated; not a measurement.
{"about": "The threshold displacement energy is the least kinetic energy that one atom of a crystal has to be given for a defect to be left behind. It decides which ions and electrons damage the crystal in plasma etching, ion implantation and electron microscopy, and it depends strongly on the direction of the kick.", "case": "C, bonded to 4 Si, in SiC (zinc blende structure), kicked in one direction (about 3° off [1 1 1], 68° from pointing at a bonded neighbour)", "series": ["Displacing C, bonded to 4 Si, in SiC (zinc blende structure), as the kick's direction (indexed in cubic axes) changes", "Displacing an atom X, bonded to 4 A, in crystals AX of the zinc blende structure, with the kick's direction fixed (about 3° off [1 1 1], 68° from pointing at a bonded neighbour), as the crystal changes"], "method": "Born–Oppenheimer molecular dynamics in r²SCAN, in VASP (plane waves to 400 eV, the PAW files Si_GW, C_GW_new, the Γ point alone, no spin, and Gaussian smearing of 0.1 eV), in a cell of 184 atoms at the lattice constants of r²SCAN. One atom of the relaxed crystal is given the kick, and our own velocity Verlet integrator moves the atoms on VASP's forces. Friction on the half of the atoms that lie farthest from the kick stands in for the rest of the crystal. A trajectory ends once every atom is back on a site of its own element, though not necessarily its first one, or once the damage has stopped changing. What is left is then relaxed, and counts as damage if an atom is still out of place and the cell lies over 0.5 eV above the perfect one. The kick is raised in strides of 20%, or more while no atom gets far, and the first stride that leaves damage is halved. Where an atom first went over 1.8 bonds and came back, at under two thirds of the threshold, the kicks 9.5% on either side are tried too.", "limits": "The nuclei are classical and start at rest, with no thermal or zero-point motion, which would blur the threshold. The electrons stay in their lowest state without spin, so excited states and doping play no part. The cell as a whole is neutral, though a vacancy and an interstitial in it can take opposite charges. Damage counts as lasting if it's still there at the end, however small the barrier to its healing, so much of it may not survive at room temperature. A stronger kick doesn't always leave more damage, and a narrow window of damage can be missed between the kicks that were tried, or below them.", "tests_of_the_method": "The cell's size, the friction and the rules for ending a trajectory were tested without DFT, on 180 thresholds in eight classical models of Si, diamond, SiC, GaN, CdTe, quartz and MgO, against longer runs in cells of about 4,000 atoms with no friction, and with the damage relaxed in both. Of the thresholds for any damage, 60% were the same and 86% within 20%, but 8% differed by over a factor of 1.5, and those for a vacancy and an interstitial did about as well. In the same models a search in steps of 9.5% found a lower window of damage in a tenth of the cases, a median 30% lower. The PAW files' errors at short range are from two free atoms' energy in r²SCAN, in VASP at 400 eV, less that with all electrons, in PySCF. Of 24 relaxed vacancy–interstitial pairs that were drawn at random (in Al2O3, AlN, GaAs, Ge, MgO, Si3N4, SiC, SiGe, SiO2), and run for 0.5 ps at about 250 K, 24 lasted. ", "lab_check": "In tetrahedral semiconductors this method passed its check against measurements. It sets r²SCAN's least threshold for a vacancy and an interstitial, over 10 to 16 directions, against one study's least threshold for each atom, as measured by irradiation with electrons: Si in Si, 10.4 against 12.9 eV (−19%, Loferski and Rappaport, Phys. Rev. 111, 432 (1958)); Ge in Ge, 9.52 against 14.5 eV (−34%, Loferski and Rappaport, Phys. Rev. 111, 432 (1958)); C in diamond, 31.1 against 35 eV (−11%, Phys. Rev. B 14, 3690 (1976)); C in SiC (3C), 18 against 21 eV (−14%, Limoge, C. R. Physique 9, 370 (2008)); As in GaAs, 10.4 against 10 eV (+4%, Barry et al., IEEE Trans. Nucl. Sci. 37, 1726 (1990)); P in InP, 10.4 against 8 eV (+30%, Massarani and Bourgoin, Phys. Rev. B 34, 2470 (1986)); Ga in GaN, 23.7 against 19 eV (+25%, IEEE Trans. Nucl. Sci. (2002)). The median error is 19%, against a pass mark of 25%. Of the 13 pairs whose measured values differ by a factor of 1.5 or more, 11 are in the right order, against a mark of 80%, and the error in their log ratios is 32% of those ratios' size, against a mark of 50%. Our rule for an empty site was changed after InP's first results had been seen. That is 7 of the 14 atoms that were planned, and the rest were left out for their cost and their little use in chips. Indium in InP wasn't among them, as its two measurements disagree (3 to 4 eV, and 6.7), but our 10.4 eV is at least 55% over both, and with 6.7 the pairs' order would just miss its mark. Our damage may be among any element and has to last only a picosecond or less, whereas a measurement is put down to one element, and sees only defects that last far longer.", "crystal_in_r²SCAN": {"name": "SiC (zinc blende structure)", "axes_in_which_directions_are_indexed_Å": {"a": [4.356, 0.0, 0.0], "b": [0.0, 4.356, 0.0], "c": [0.0, 0.0, 4.356]}, "volume_per_atom_Å³": 10.33, "masses_Da": {"Si": 28.08, "C": 12.01}, "shortest_distance_between_the_supercell's_images_Å": 13.4, "the_struck_atom's_bonds_Å": {"Si": [1.89, 1.89, 1.89, 1.89]}, "the_struck_atom's_Bader_charge": -2.74, "mean_Bader_charges": {"Si": 2.74, "C": -2.74}}, "direction": {"name": "about 3° off [1 1 1], 68° from pointing at a bonded neighbour", "unit_vector": [0.613, 0.577, 0.539], "atoms_near_its_line": [{"element": "Si", "ahead_Å": 0.55, "aside_Å": 1.8}, {"element": "Si", "ahead_Å": 0.63, "aside_Å": 1.78}, {"element": "Si", "ahead_Å": 0.71, "aside_Å": 1.75}, {"element": "C", "ahead_Å": 2.51, "aside_Å": 1.78}, {"element": "C", "ahead_Å": 2.59, "aside_Å": 1.66}, {"element": "Si", "ahead_Å": 3.14, "aside_Å": 1.78}, {"element": "Si", "ahead_Å": 3.22, "aside_Å": 1.64}]}, "threshold_displacement_energy_in_r²SCAN": {"for_any_lasting_damage": {"eV": 19.7, "between_eV": [18.8, 20.6]}, "for_a_vacancy_and_an_interstitial": {"eV": 21.6, "between_eV": [20.6, 22.6]}, "about": "Each is the middle of the two kicks that it lies between. The second needs an empty site: one that is left over when as many sites as possible are each given an atom of their own, within 0.8 of their shortest bond, or 0.65 for an atom of another element that has a nearer site. The second is usually sought up to three times the first, or 153 eV. The first also counts switched bonds and swapped atoms, if they cost over 0.5 eV. Either counts damage among any of the crystal's elements, and not only the struck one."}, "kicks_tried_in_r²SCAN": [{"kick_eV": 11.9, "outcome": "no damage: the crystal healed", "farthest_move_of_the_struck_atom_Å": 1.63, "most_kinetic_energy_of_another_atom_eV": 2.3, "fs": 582, "steps": 340, "drift_in_energy_as_percent_of_the_kick": 3.1}, {"kick_eV": 14.3, "outcome": "no damage: the crystal healed", "farthest_move_of_the_struck_atom_Å": 1.85, "most_kinetic_energy_of_another_atom_eV": 2.0, "fs": 180, "steps": 112, "drift_in_energy_as_percent_of_the_kick": 1.6}, {"kick_eV": 17.2, "outcome": "no damage: the crystal healed", "farthest_move_of_the_struck_atom_Å": 2.97, "most_kinetic_energy_of_another_atom_eV": 1.7, "fs": 198, "steps": 90, "drift_in_energy_as_percent_of_the_kick": 0.3}, {"kick_eV": 18.8, "outcome": "no damage: the crystal healed", "farthest_move_of_the_struck_atom_Å": 3.25, "most_kinetic_energy_of_another_atom_eV": 2.1, "fs": 188, "steps": 93, "drift_in_energy_as_percent_of_the_kick": -0.4}, {"kick_eV": 20.6, "outcome": "damage with no empty site (atoms between sites or sharing one: 1 C)", "farthest_move_of_the_struck_atom_Å": 4.13, "most_kinetic_energy_of_another_atom_eV": 0.9, "stored_energy_eV": 6.45, "fs": 357, "steps": 141, "drift_in_energy_as_percent_of_the_kick": 0.0}, {"kick_eV": 22.6, "outcome": "damage (empty sites: 1 C; atoms between sites or sharing one: 2 C)", "farthest_move_of_the_struck_atom_Å": 5.99, "most_kinetic_energy_of_another_atom_eV": 1.1, "stored_energy_eV": 11.46, "fs": 290, "steps": 129, "drift_in_energy_as_percent_of_the_kick": 0.2}, {"kick_eV": 24.8, "outcome": "damage (empty sites: 1 C; atoms between sites or sharing one: 2 C)", "farthest_move_of_the_struck_atom_Å": 5.96, "most_kinetic_energy_of_another_atom_eV": 1.6, "stored_energy_eV": 11.46, "fs": 266, "steps": 126, "drift_in_energy_as_percent_of_the_kick": 0.0}], "course_of_the_weakest_damaging_kick_in_r²SCAN": {"kick_eV": 20.6, "columns": ["fs", "the struck atom's distance from its site, Å", "its kinetic energy, eV", "the cell's potential energy, eV"], "rows": [[2.47, 0.44, 18.99, 1.63], [3.72, 0.66, 17.6, 3.0], [5.0, 0.87, 16.08, 4.49], [7.71, 1.28, 12.52, 7.94], [10.72, 1.67, 8.27, 11.98], [16.45, 2.22, 4.63, 15.22], [24.14, 2.8, 3.44, 15.85], [36.26, 3.57, 2.44, 15.95], [53.8, 4.07, 0.66, 17.49], [81.77, 3.69, 0.54, 16.47], [120.54, 3.36, 0.25, 15.33], [182.0, 3.06, 0.46, 12.82], [272.25, 2.86, 0.48, 11.48]], "highest_potential_energy": {"eV": 17.49, "as_percent_of_the_kick": 85, "fs": 53.8, "the_struck_atom's_distance_from_its_site_Å": 4.07}, "most_kinetic_energy_of_another_atom": {"element": "Si", "eV": 0.87, "fs": 146.5}, "closest_approaches_Å": {"C–C": 1.25, "C–Si": 1.6, "Si–Si": 2.21}, "error_of_the_PAW_files_for_two_free_atoms_that_close_as_percent_of_the_kick": {"C–C": 0.1}}, "what_it_leaves_in_r²SCAN": {"kick_eV": 20.6, "the_struck_atom_ends": "on another site of its own element, 2.9 Å from its start", "empty_sites": [], "atoms_out_of_place": 1, "those_atoms": [{"atom": "another C (number 45)", "moved_Å": 1.98, "nearest_site": "C", "from_that_site_Å": 1.16, "neighbours_Å": [["Si", 1.74], ["C", 1.74], ["Si", 1.97], ["Si", 1.97]]}], "atoms_that_took_a_like_atom's_site": 1, "stored_energy_eV": 6.45, "stored_as_percent_of_the_kick": 31}, "what_the_weakest_kick_that_empties_a_site_leaves_in_r²SCAN": {"kick_eV": 22.6, "the_struck_atom_ends": "sharing a site of C with an atom of C, 5.8 Å from its start", "empty_sites": [{"element": "C", "from_the_struck_atom's_site_Å": 0.0}], "atoms_out_of_place": 2, "those_atoms": [{"atom": "the struck C (number 1)", "moved_Å": 5.81, "nearest_site": "C", "from_that_site_Å": 0.51, "from_the_nearest_empty_site_or_its_periodic_image_Å": 5.81, "shares_that_site_with_number": 81, "neighbours_Å": [["C", 1.37], ["Si", 1.85], ["Si", 1.86], ["Si", 1.88]]}, {"atom": "another C (number 81)", "moved_Å": 0.91, "nearest_site": "C", "from_that_site_Å": 0.91, "from_the_nearest_empty_site_or_its_periodic_image_Å": 4.77, "shares_that_site_with_number": 1, "neighbours_Å": [["C", 1.37], ["Si", 1.72], ["Si", 1.94]]}], "atoms_that_took_a_like_atom's_site": 0, "stored_energy_eV": 11.46, "stored_as_percent_of_the_kick": 51}, "energies_by_method": {"about": "Single points in VASP, without spin, on the r²SCAN structures from the kick of 20.6 eV, each less the perfect cell's energy in the same method. They show how far the methods agree on the energies behind the threshold, and aren't thresholds themselves.", "potential_energy_of_its_highest_frame": {"r²SCAN": {"eV": 17.49}, "PBEsol": {"eV": 15.78, "percent_over_r²SCAN": -9.8}, "RPBE": {"eV": 16.32, "percent_over_r²SCAN": -6.7}, "HSE06": {"eV": 17.73, "percent_over_r²SCAN": 1.3}, "with_other_settings": {"r²SCAN on four k-points": {"eV": 17.22, "percent_over_r²SCAN": -1.6}}, "the_methods_agree_on_its_sign": true}, "energy_stored_in_the_relaxed_damage": {"r²SCAN": {"eV": 6.45}, "PBEsol": {"eV": 5.8, "percent_over_r²SCAN": -10.0}, "RPBE": {"eV": 5.98, "percent_over_r²SCAN": -7.2}, "HSE06": {"eV": 6.36, "percent_over_r²SCAN": -1.4}, "with_other_settings": {"r²SCAN on four k-points": {"eV": 6.46, "percent_over_r²SCAN": 0.2}}, "the_methods_agree_on_its_sign": true}, "spin": "In r²SCAN, a start from parallel moments on the atoms around the damage finds no lower state with spin."}, "projectiles_from_r²SCAN's_threshold_for_any_damage": {"about": "The least energy with which each could hand a free atom of this element 19.7 eV, in one head-on collision. These aren't a real ion's thresholds: it loses energy on its way in and pushes on several atoms at once, but in a compound can hand on more by way of another element's atom.", "ions_eV": {"H": 68.9, "He": 26.3, "B": 19.8, "F": 20.8, "Ar": 27.7, "As": 41.4, "Xe": 64.1}, "electron_keV": 98.4}, "structures": {"about": "Lengths are in Å, positions are Cartesian, and atoms are counted from 0.", "primitive_cell": {"symbols": ["Si", "C"], "cell": [[0.0, 2.178, 2.178], [2.178, 0.0, 2.178], [2.178, 2.178, 0.0]], "positions": [[4.3559, 4.3559, 4.3559], [1.089, 1.089, 1.089]]}, "struck_atom_of_the_primitive_cell": 1, "supercell_in_primitive_vectors": [[5, -2, -3], [3, 3, -2], [4, -2, 2]], "struck_atom_of_the_supercell": {"number": 1, "starts_at": [1.089, 1.089, 1.089]}, "supercell_after_the_kick_of_20.6_eV": {"symbols": ["Si", "C", "Si", "C", "Si", "C", "Si", "C", "Si", "C", "Si", "C", "Si", "C", "Si", "C", "Si", "C", "Si", "C", "Si", "C", "Si", "C", "Si", "C", "Si", "C", "Si", "C", "Si", "C", "Si", "C", "Si", "C", "Si", "C", "Si", "C", "Si", "C", "Si", "C", "Si", "C", "Si", "C", "Si", "C", "Si", "C", "Si", "C", "Si", "C", "Si", "C", "Si", "C", "Si", "C", "Si", "C", "Si", "C", "Si", "C", "Si", "C", "Si", "C", "Si", "C", "Si", "C", "Si", "C", "Si", "C", "Si", "C", "Si", "C", "Si", "C", "Si", "C", "Si", "C", "Si", "C", "Si", "C", "Si", "C", "Si", "C", "Si", "C", "Si", "C", "Si", "C", "Si", "C", "Si", "C", "Si", "C", "Si", "C", "Si", "C", "Si", "C", "Si", "C", "Si", "C", "Si", "C", "Si", "C", "Si", "C", "Si", "C", "Si", "C", "Si", "C", "Si", "C", "Si", "C", "Si", "C", "Si", "C", "Si", "C", "Si", "C", "Si", "C", "Si", "C", "Si", "C", "Si", "C", "Si", "C", "Si", "C", "Si", "C", "Si", "C", "Si", "C", "Si", "C", "Si", "C", "Si", "C", "Si", "C", "Si", "C", "Si", "C", "Si", "C", "Si", "C", "Si", "C", "Si", "C", "Si", "C"], "cell": [[-10.8899, 4.3559, 6.5339], [2.178, 2.178, 13.0678], [0.0, 13.0678, 4.3559]], "positions": [[4.37, 4.37, 4.39], [3.11, 3.12, 1.4], [4.36, 6.54, 6.54], [1.08, 3.37, 3.44], [4.35, 10.91, 6.53], [1.09, 7.63, 3.28], [2.17, 6.55, 8.7], [-1.11, 3.28, 5.47], [4.35, 8.71, 8.71], [1.09, 5.49, 5.49], [4.33, 6.5, 10.88], [1.08, 3.27, 7.62], [0.0, 8.74, 8.7], [-3.28, 5.45, 5.46], [2.2, 10.93, 8.7], [-1.1, 7.64, 5.45], [4.41, 13.04, 8.8], [1.1, 9.82, 5.43], [2.18, 8.71, 10.88], [-1.11, 5.46, 7.62], [4.36, 10.86, 10.91], [1.09, 7.65, 7.62], [4.34, 8.68, 13.09], [1.05, 5.46, 9.74], [-2.18, 8.72, 10.89], [-5.47, 5.45, 7.65], [0.0, 10.9, 10.88], [-3.27, 7.63, 7.63], [2.18, 13.06, 10.9], [-1.07, 9.84, 7.6], [4.37, 15.24, 10.91], [1.13, 12.07, 7.57], [0.0, 8.71, 13.06], [-3.27, 5.45, 9.81], [2.17, 10.86, 13.06], [-1.09, 7.64, 9.79], [4.36, 13.03, 13.04], [1.1, 9.83, 9.78], [2.17, 8.71, 15.26], [-1.08, 5.45, 11.97], [4.35, 10.88, 15.24], [1.09, 7.63, 11.97], [4.35, 8.74, 17.46], [1.12, 5.43, 14.15], [-4.35, 10.9, 10.89], [-9.01, 6.24, 7.92], [-2.17, 13.07, 10.88], [-5.5, 9.74, 7.64], [-0.01, 15.25, 10.9], [-3.25, 11.98, 7.6], [2.18, 17.44, 10.91], [-1.01, 14.19, 7.57], [-4.35, 8.72, 13.08], [-7.52, 5.44, 9.97], [-2.18, 10.89, 13.06], [-5.4, 7.64, 9.86], [-0.02, 13.05, 13.06], [-3.26, 9.82, 9.79], [2.16, 15.23, 13.05], [-1.07, 12.0, 9.78], [4.35, 17.42, 13.06], [1.1, 14.16, 9.82], [-2.18, 8.7, 15.25], [-5.4, 5.44, 12.03], [-0.02, 10.88, 15.25], [-3.25, 7.63, 12.0], [2.16, 13.01, 15.19], [-1.08, 9.81, 11.97], [4.35, 15.17, 15.16], [1.08, 11.97, 11.98], [-0.01, 8.72, 17.44], [-3.24, 5.44, 14.16], [2.17, 10.9, 17.42], [-1.07, 7.62, 14.16], [4.35, 13.08, 17.4], [1.08, 9.79, 14.16], [2.17, 8.74, 19.62], [-1.08, 5.45, 16.33], [4.36, 10.92, 19.6], [1.08, 7.63, 16.36], [-4.36, 13.07, 13.06], [-7.61, 9.85, 9.86], [-2.2, 15.24, 13.05], [-5.43, 11.99, 9.79], [-0.03, 17.43, 13.04], [-3.25, 14.16, 9.78], [-4.36, 10.88, 15.25], [-7.6, 7.65, 12.03], [-2.19, 13.05, 15.25], [-5.43, 9.82, 11.99], [-0.06, 15.22, 15.2], [-3.26, 11.99, 11.97], [2.09, 17.42, 15.16], [-1.1, 14.15, 11.98], [-2.21, 10.88, 17.45], [-5.43, 7.62, 14.17], [0.01, 13.08, 17.41], [-3.26, 9.8, 14.16], [2.19, 15.25, 17.18], [-1.1, 11.97, 14.16], [3.91, 16.97, 17.08], [1.07, 14.14, 14.14], [0.0, 10.91, 19.6], [-3.27, 7.61, 16.33], [2.21, 13.13, 19.57], [-1.11, 9.8, 16.35], [4.51, 15.4, 19.65], [1.08, 11.97, 16.33], [-4.37, 17.42, 13.08], [-7.62, 14.16, 9.79], [-2.19, 19.61, 13.07], [-5.45, 16.34, 9.79], [-4.35, 15.22, 15.26], [-7.62, 12.01, 11.99], [-2.18, 17.42, 15.24], [-5.44, 14.17, 11.97], [-0.01, 19.61, 15.23], [-3.29, 16.33, 11.98], [-4.37, 13.03, 17.45], [-7.62, 9.81, 14.16], [-2.18, 15.23, 17.43], [-5.44, 11.98, 14.16], [0.01, 17.41, 17.41], [-3.27, 14.14, 14.16], [2.19, 19.59, 17.41], [-1.12, 16.33, 14.12], [-4.48, 10.77, 19.66], [-7.64, 7.6, 16.31], [-2.2, 13.04, 19.61], [-5.46, 9.79, 16.33], [0.05, 15.27, 19.57], [-3.28, 11.96, 16.35], [2.33, 17.57, 19.64], [-1.11, 14.14, 16.33], [4.34, 19.65, 19.74], [0.99, 16.33, 16.23], [-2.18, 10.89, 21.8], [-5.48, 7.55, 18.43], [0.01, 13.08, 21.77], [-3.32, 9.76, 18.54], [2.21, 15.27, 21.77], [-1.09, 11.98, 18.51], [4.38, 17.45, 21.86], [1.15, 14.21, 18.46], [-4.33, 19.6, 15.28], [-7.64, 16.37, 11.97], [-4.33, 17.41, 17.45], [-7.62, 14.17, 14.16], [-2.16, 19.6, 17.43], [-5.44, 16.33, 14.18], [-4.36, 15.23, 19.61], [-7.63, 11.98, 16.33], [-2.16, 17.42, 19.6], [-5.45, 14.13, 16.35], [0.02, 19.6, 19.61], [-3.26, 16.32, 16.34], [-4.36, 13.07, 21.8], [-7.7, 9.77, 18.43], [-2.16, 15.25, 21.77], [-5.49, 11.92, 18.54], [0.03, 17.44, 21.76], [-3.28, 14.13, 18.52], [2.15, 19.66, 21.87], [-1.08, 16.33, 18.5], [-4.34, 19.59, 19.59], [-7.61, 16.32, 16.37], [-4.35, 17.42, 21.77], [-7.63, 14.13, 18.52], [-2.18, 19.6, 21.78], [-5.44, 16.31, 18.51], [-4.35, 15.25, 23.95], [-7.62, 11.95, 20.72], [-2.18, 17.43, 23.94], [-5.45, 14.14, 20.7], [-0.03, 19.61, 23.97], [-3.26, 16.33, 20.68], [-4.39, 21.75, 21.77], [-7.62, 18.5, 18.51], [-4.37, 19.61, 23.95], [-7.63, 16.3, 20.66], [-2.2, 21.78, 23.98], [-5.43, 18.47, 20.64], [-4.31, 21.76, 26.27], [-7.62, 18.41, 22.76]]}}, "run_times": ["r²SCAN relaxation of the crystal's own cell in VASP (2 atoms): 40 s on 16 vCPUs (AMD EPYC).", "r²SCAN relaxation in VASP (184 atoms): 498 s on 32 vCPUs (AMD EPYC).", "a leg of a r²SCAN trajectory in VASP, 16 runs (184 atoms): 799 to 3,690 s each on 32 vCPUs (AMD EPYC, Intel Xeon).", "r²SCAN relaxation after a trajectory, in VASP, 3 runs (184 atoms): 541 to 1,260 s each on 32 vCPUs (AMD EPYC, Intel Xeon).", "single points in VASP (r²SCAN, PBEsol, RPBE), 3 runs (184 atoms): 147 to 261 s each on 32 vCPUs (AMD EPYC).", "single point in VASP (r²SCAN), 4 runs (184 atoms): 272 to 645 s each on 32 vCPUs (AMD EPYC, Intel Xeon).", "single points in VASP (r²SCAN, HSE06), 3 runs (184 atoms): 922 to 1,424 s each on 32 vCPUs (AMD EPYC).", "r²SCAN single point in VASP, with Bader's charges by critic2 (184 atoms): 180 s on 32 vCPUs (AMD EPYC)."]}